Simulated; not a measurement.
{"formula": "MgZnSe2", "space_group": "I-42d", "property": "point defect", "of": {"defect": "Zn on Se's site"}, "method": {"name": "HSE06 supercell at one k-point, with the atoms held where r²SCAN+rVV10 left them after a search in PBEsol, and corrected for its size", "program": "VASP 6.6.1, with our DFT code for the band gap and the permittivities, and pydefect 0.10.1 for the correction", "known_error": "This sort of defect wasn't checked systematically, but donors' levels deeper than 0.1 eV were 0.3 eV from measured ones on average, and anion vacancies' 0.5 eV."}, "notes": ["Charges from +4 to −4 were calculated, in a supercell of 48 atoms whose images lie 10.8 Å apart. There, at one mean-value k-point, away from Γ, VASP relaxed 30 defect structures with PBEsol, and then, with r²SCAN+rVV10, the best at each charge that the defect held. A relaxation stops, often at its first step in the second functional, once it is predicted to gain under 4 meV more in the first or 8 meV in the second, and that gain is counted. One that runs out of steps may have up to 50 meV left. The size correction (after Kumagai and Oba) uses a static permittivity of 7.8 to 7.9 by axis.", "The remaining notes are on the crystal's structure and ground state.", "The gap in r²SCAN+rVV10 is typically 20 to 30% too narrow, by our tests."], "caution": "Some of these results are doubtful; see the notes after them.", "values": {"host_band_gap_eV": 3.06, "stable_charges": [4, 2, 1, 0, -1], "transition_levels": [{"charges": "+4/+2", "above_valence_band_eV": 0.28, "below_conduction_band_eV": 2.78}, {"charges": "+2/+1", "above_valence_band_eV": 1.74, "below_conduction_band_eV": 1.32}, {"charges": "+1/0", "above_valence_band_eV": 1.82, "below_conduction_band_eV": 1.24}, {"charges": "0/-1", "above_valence_band_eV": 2.96, "below_conduction_band_eV": 0.1}]}, "structure": {"cell": {"a": 5.8, "c": 11.514}, "sites": [["Mg", "4a", 0, 0, 0], ["Zn", "4b", 0, 0, 0.5], ["Se", "8d", 0.2657, 0.25, 0.125]], "relaxed_in": "r²SCAN+rVV10", "starting_structure": "a calculated one from the Alexandria database"}, "ground_state": {"method": "r²SCAN+rVV10", "program": "our DFT code", "energy_above_hull_meV_per_atom": 25, "magnetic_order": "none"}, "notes_on_the_results": {"notes": ["VASP then ran HSE06 on seven of the defect's structures and on the perfect cell, with the atoms held. Those are the states that were stable in r²SCAN or might become so, and the hybrid hasn't tested any other charge. The valence-band top is the perfect cell's highest level, moved by r²SCAN's step from its k-point to the true top, and the gap of 3.1 eV is HSE06's by our DFT code.", "As the Fermi level rises through the gap, the defect's charge goes from +4 to +2, then +1, then 0, then −1. (+4/+2) lies 0.28 eV above the valence-band top and 2.78 eV below the conduction-band bottom. It takes more than one electron at once (negative U), and there the charge +3 lies 0.12 eV higher. (+2/+1) lies 1.74 eV above the valence-band top and 1.32 eV below the conduction-band bottom. (+1/0) lies 1.82 eV above the valence-band top and 1.24 eV below the conduction-band bottom. (0/−1) lies 2.96 eV above the valence-band top and 0.10 eV below the conduction-band bottom.", "Counting from the valence-band top, the study from r²SCAN+rVV10's energies, in the same gap, has (+4/+2) at 0.14 eV; (+2/+1) at 1.55 eV; (+1/0) at 1.72 eV; (0/−1) at 2.83 eV.", "At a charge of −1, with one unpaired electron and 56% of the atoms' spin on two Zn and one Mg, it has 2 Zn at 2.33 Å and 2 Mg at 2.65 Å, where Se had 2 Zn at 2.45 Å and 2 Mg at 2.56 Å, and lies 0.4 Å off the site, and one Zn atom has moved 0.7 Å off its site. At a charge of 0, it has 2 Zn at 2.36 Å and 2 Mg at 2.80 Å, where Se had 2 Zn at 2.45 Å and 2 Mg at 2.56 Å, and lies 0.5 Å off the site, and 2 Zn atoms have moved 0.6 to 0.7 Å off their sites. At a charge of +1, with one unpaired electron and 64% of the atoms' spin on three Zn, it has 2 Zn at 2.45 to 2.48 Å and 2 Mg at 3.01 to 3.06 Å, where Se had 2 Zn at 2.45 Å and 2 Mg at 2.56 Å, and lies 0.5 Å off the site. At a charge of +2, it has 1 Zn at 2.61 Å, 3 Se at 2.75 to 2.81 Å and 2 Mg at 2.79 Å, where Se had 2 Zn at 2.45 Å and 2 Mg at 2.56 Å (of which 1 Zn is now 4.91 Å away), and lies 1.9 Å off the site. At a charge of +4, it has 3 Se at 2.35 to 2.38 Å, where Se had 2 Zn at 2.45 Å and 2 Mg at 2.56 Å (of which 2 Mg are now 3.62 to 3.68 Å away and 2 Zn are now 3.59 to 5.77 Å away), and lies 3.0 Å off the site, and 2 Mg atoms have moved 0.7 to 0.8 Å away from the defect's site.", "That near the valence-band top, and at so high a charge, (+4/+2) may not lie in the gap at all, given the error of the correction for the cell's size.", "At a charge of +4 it has moved so far that it is really an interstitial beside a vacancy. Only the nearest neighbours are listed, so longer bonds may be left out.", "The charge +1 is stable by only 0.04 eV, which is within this method's error, so it may not be stable at all. The level (0/−1) lies so near the conduction-band bottom that the charge −1 may not be stable. HSE06 often makes so wide a gap too narrow, by a few tenths of an eV or, in the widest, by over 2 eV, so levels may lie further from one edge or both than is given, and one just inside the true gap may be missed.", "Another form of this crystal is 1 meV per atom lower, so this one may be unstable to a distortion that this supercell can't hold."]}, "run_times": {"this_property": ["Our DFT code, r²SCAN single point, 2 runs (8 atoms): 7 s (75 k-points) and 12 s (200 k-points) on 4 vCPUs (AMD EPYC).", "Our DFT code, r²SCAN single point with band energies, 3 runs (8 atoms): from 9 s (75 k-points, bands at 3 k-points) to 16 s (75 k-points, bands at 49 k-points) on 4 vCPUs (AMD EPYC), summing to 34 s.", "Our DFT code, HSE06 single point (8 atoms, 75 k-points): 32 s on 16 vCPUs (AMD EPYC).", "Our DFT code, r²SCAN DFPT Γ-point phonons, permittivity and Born charges with their ground state (8 atoms, 75 k-points, further k-points of its own for the field's response): 28 s on 16 vCPUs (AMD EPYC).", "pydefect, finite-size charge corrections, 40 runs: 2 to 4 s each on 4 vCPUs, summing to 1.8 min.", "Its runs, timed or not, include those on the perfect crystal, and the semilocal search for the defect's structures."]}}